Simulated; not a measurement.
{"formula": "FeC2H3PO6·2H2O", "space_group": "P2_1/c", "property": "a calculation that gave no result", "of": {"calculation": "magnetocrystalline anisotropy", "settings": {"functional": "r2SCAN", "self-consistent": false}}, "method": {"name": "magnetocrystalline anisotropy, for the crystal as relaxed in r²SCAN+U+rVV10 (U = 2.5 eV on Fe)", "program": "dft"}, "notes": ["The remaining notes are on the crystal's structure and ground state.", "In our tests on oxides, the gap in r²SCAN with a U missed measured ones by 0.5 eV on average, and was about as often too wide as too narrow.", "r²SCAN+U+rVV10 can choose the wrong magnetic order, or give one to a crystal that really has none."], "caution": "The crystal's structure or ground state is in some doubt; see the notes after the results.", "structure": {"cell": {"a": 5.64, "b": 15.359, "c": 7.762, "beta": 108.23}, "sites": [["Fe", "4e", 0.2344, 0.1335, 0.4798], ["H", "4e", 0.0126, 0.7253, 0.7552], ["H", "4e", 0.0389, 0.5693, 0.8283], ["H", "4e", 0.2165, 0.6304, 0.9756], ["H", "4e", 0.2113, 0.6951, 0.497], ["H", "4e", 0.273, 0.072, 0.9967], ["H", "4e", 0.4605, 0.5191, 0.1496], ["H", "4e", 0.4458, 0.5569, 0.714], ["C", "4e", 0.1381, 0.5726, 0.3588], ["C", "4e", 0.2044, 0.6685, 0.3647], ["P", "4e", 0.4856, 0.1818, 0.1658], ["O", "4e", 0.0207, 0.0427, 0.2819], ["O", "4e", 0.028, 0.7138, 0.2195], ["O", "4e", 0.0482, 0.6271, 0.8865], ["O", "4e", 0.2577, 0.5284, 0.4934], ["O", "4e", 0.2837, 0.1383, 0.0027], ["O", "4e", 0.437, 0.2227, 0.6692], ["O", "4e", 0.4556, 0.0441, 0.6605], ["O", "4e", 0.4948, 0.6342, 0.1563]], "relaxed_in": "r²SCAN+U+rVV10 (U = 2.5 eV on Fe)", "starting_structure": "a measured one from the Crystallography Open Database"}, "ground_state": {"method": "r²SCAN+U+rVV10", "program": "dft", "energy_above_hull_meV_per_atom": 92, "magnetic_order": "antiferromagnetic", "kind_of_order_is_decided_in_this_method": false}, "notes_on_the_results": {"notes": ["The anisotropy is not settled, since the spins' response to spin–orbit coupling comes out unstable. An unstable response may be the method's fault, or the calculated collinear order may be no minimum.", "The remaining notes are on the crystal's structure and ground state.", "The magnetic order is undecided, since the lowest states are too close to rank with confidence."]}, "run_times": {"this_calculation": ["r²SCAN single point with force-theorem magnetic anisotropy, stopped by an error, 2 runs (76 atoms, 18 k-points, spin-polarised): 2.6 to 3.9 min each on 16 vCPUs (AMD EPYC).", "r²SCAN single point with force-theorem magnetic anisotropy, stopped by an error (76 atoms, 18 k-points, spin-polarised): 2.7 min on 32 vCPUs (AMD EPYC).", "Together these used 3.2 vCPU-hours."]}}